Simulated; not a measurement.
{"material": "HfO2 with Gd on 6.25% of the cation sites and compensating vacancies on 1.56% of the O sites, as a (001) film at +2% biaxial strain", "wanted": "its permittivity, stiffness and piezoelectric constants", "series": ["Fluorite oxides with 2 Gd on cation sites and 1 anion vacancy, in a cell of 32 formula units, as a (001) film at +2% strain: the host changes", "HfO2 with 2 X on cation sites and 1 anion vacancy, in a cell of 32 formula units, as a (001) film at +2% strain: the element X changes", "HfO2 with 2 Gd on cation sites and 1 anion vacancy, in a cell of 32 formula units, as a (001) film: the strain changes", "HfO2 with 2n Gd on cation sites and n anion vacancies, in a cell of 32 formula units, as a (001) film at +2% strain: the number n changes"], "method": "Plane-wave PAW DFT in our DFT code, at 0 K, in a neutral periodic cell of 32 formula units, Hf30Gd2O63, with a smooth cutoff centred at 570 eV (510 in HSE06). Structures were searched with the learned potential PET-MAD, and relaxed on the forces of r²SCAN+rVV10. The cations are in one fixed quasi-random arrangement. Vacancies and guest anions are on the lowest sites that a search of each stress-free phase found. The search for the tetragonal phase leans against forms in which Hf and Zr lose their eighth bond, so such a form can lie lower. The film is a bulk cell with no surfaces, whose plane is held at this strain from the same composition's stress-free polar phase (positive is tensile). It can stretch and shear out of that plane. The other phases are clamped to that plane, each in the lowest of the orientations that fit it best. One that wasn't found may last in an orientation that fits less well. The 4f shell of Gd is held in the core. Values in r²SCAN, PBEsol and LDA are each relaxed again in that functional, on its own lattice. Gaps are between the last filled and the first empty level on four k-points that include Γ, after a search for lower electronic states, and HSE06's are on the r²SCAN+rVV10 structures. Optical permittivities and Born charges are by perturbation theory, on k-points that our DFT code refines. The ions' harmonic response, the stiffness and the Berry phases are by finite differences on the k-point (¼, ¼, ¼).", "definitions": "Permittivities are relative and at fixed strain, stiffnesses are at fixed field, and piezoelectric constants are the proper ones. All are those of one domain, with no part from moving walls, hopping defects or a change of phase. Axes 1, 2 and 3 are x, y and z, which lie along or near each cell's a, b and c. In the polar phase a is the long axis, and c points along the polarisation as counted from the fluorite structure. The tetragonal phase has a cell like the fluorite's, and its fourfold axis is that of its largest shift, which is usually a. d33f is along the normal of the film, with the plane across it clamped. A mean is a third of the trace. Stiffnesses are the slopes of the stress in the strained state, and C13 is that of σ3. The effective polar frequency is that at which one vibration with all the Born charges' strength would give the ions' part of the permittivity. The shifts are means along axis 3, for a field or a strain along it, and linearity is tested only there. Coordinations are Hoppe's effective ones.", "known_errors": ["Mean errors of r²SCAN+rVV10 against measurements at room temperature, with marks that were set beforehand: monoclinic and polar fluorites' static permittivity, 17% on 4 values (mark 25%); bulk yttria-stabilised zirconia's static permittivity, 21% on 4 values (mark 20%) and 44% on 1 change with doping, which misses; doped tetragonal and cubic films' static permittivity, 41% on 6 values (mark 25%), which misses; yttria-stabilised zirconia's optical permittivity, 9% on 1 value (mark 10%).", "For HfO2 and its alloys alone, the sizes were off by these amounts: static permittivity −31 to +145% (8 values).", "For ZrO2 and its alloys alone, the sizes were off by these amounts: static permittivity −11 to +27% (6 values); optical permittivity +9% (1 value).", "Laboratories differ by up to about half on these permittivities. Stiffnesses, piezoelectric constants, strained films and uncompensated vacancies weren't checked against measurements.", "Against denser k-meshes, in one or two doped cells, the semilocal permittivities, stiffnesses and e33 moved by 0.2% at most, and the shears' e by under 2%, but the one k-point splits tetragonal HfO2's two equal principal values by up to 6%.", "In 16 polar cells VASP, along our DFT code's patterns of shifts, differed on average by 2.9% in the ions' part of ε33, 3.7% in e33 and 0.6% in C33.", "In 3 doped hafnias, the standard deviation between two or three quasi-random arrangements was 0 to 2% in the monoclinic phase's mean static permittivity, 1 to 5% in the polar one's, 18 to 39% in the tetragonal one's and 7 to 43% in e33.", "In 5 doped zirconias, the standard deviation between two or three quasi-random arrangements was 0 to 1% in the monoclinic phase's mean static permittivity, 1 to 10% in the polar one's, 2 to 7% in the tetragonal one's and 3 to 32% in e33."], "doubts": ["Some of these results are doubtful; see the notes after them."], "phases": {"polar orthorhombic (Pca2₁)": {"mean_static_permittivity": {"r²SCAN+rVV10": 23.6, "r²SCAN": 24.8, "PBEsol": 25.1, "LDA": 23.4}, "static_permittivity_normal_to_the_film": {"r²SCAN+rVV10": 24.4, "r²SCAN": 26.0, "PBEsol": 25.5, "LDA": 23.4}, "static_permittivity_11_22_33": {"r²SCAN+rVV10": [20.2, 26.1, 24.4], "r²SCAN": [20.5, 28.0, 26.0], "PBEsol": [21.5, 28.3, 25.5], "LDA": [20.5, 26.1, 23.4]}, "mean_optical_permittivity": {"r²SCAN+rVV10": 4.67, "r²SCAN": 4.64, "PBEsol": 5.07, "LDA": 5.1}, "e33_C_per_m2": {"r²SCAN+rVV10": -2.04, "r²SCAN": -2.12, "PBEsol": -1.96, "LDA": -1.98}, "e31_C_per_m2": {"r²SCAN+rVV10": -2.82, "r²SCAN": -3.6, "PBEsol": -2.77, "LDA": -2.08}, "e32_C_per_m2": {"r²SCAN+rVV10": -1.8, "r²SCAN": -2.01, "PBEsol": -1.76, "LDA": -1.57}, "e15_C_per_m2": {"r²SCAN+rVV10": -0.56, "r²SCAN": -0.72, "PBEsol": -0.57, "LDA": -0.41}, "e24_C_per_m2": {"r²SCAN+rVV10": 0.4, "r²SCAN": 0.32, "PBEsol": 0.43, "LDA": 0.51}, "d33f_pm_per_V": {"r²SCAN+rVV10": -5.88, "r²SCAN": -6.26, "PBEsol": -5.88, "LDA": -5.7}, "C11_C22_C33_GPa": {"r²SCAN+rVV10": [255, 364, 350], "r²SCAN": [189, 355, 347], "PBEsol": [246, 348, 336], "LDA": [312, 372, 349]}, "C23_C13_C12_GPa": {"r²SCAN+rVV10": [108, 72, 80], "r²SCAN": [102, 49, 54], "PBEsol": [106, 74, 79], "LDA": [116, 98, 107]}, "C44_C55_C66_GPa": {"r²SCAN+rVV10": [86, 65, 102], "r²SCAN": [83, 51, 94], "PBEsol": [80, 60, 96], "LDA": [86, 74, 108]}, "gap_eV": {"r²SCAN+rVV10": 3.81, "r²SCAN": 3.91, "PBEsol": 3.41, "LDA": 3.36, "HSE06": 4.92}, "lattice_constants_A": {"r²SCAN+rVV10": [5.356, 5.137, 5.018], "r²SCAN": [5.372, 5.15, 5.038], "PBEsol": [5.352, 5.137, 5.014], "LDA": [5.303, 5.095, 4.964]}, "what_explains_them_in_r²SCAN+rVV10": {"angles_deg": [89.7, 90.1, 90.0], "volume_per_cation_site_A3": 34.52, "density_g_per_cm3": 10.038, "by_element": {"Gd": {"coordination": 6.4, "bond_A": 2.308, "bader_charge_e": 2.2, "mean_born_charge_e": 3.99, "shift_against_O_pm_per_MV_per_cm": 1.01, "shift_against_O_pm_per_percent_of_strain": -2.22}, "Hf": {"coordination": 6.5, "bond_A": 2.14, "bader_charge_e": 2.73, "mean_born_charge_e": 5.17, "shift_against_O_pm_per_MV_per_cm": 0.84, "shift_against_O_pm_per_percent_of_strain": -1.33}, "O": {"coordination": 3.3, "bond_A": 2.145, "bader_charge_e": -1.37, "mean_born_charge_e": -2.59}}, "mean_stress_in_the_plane_GPa": 8.2, "anions'_mean_polar_shift_A": 0.253, "vacancies'_and_guest_anions'_sites": [{"what": "anion vacancy", "bonded_sites": ["Gd", "Hf", "Hf"], "nearest_dopant_A": 2.1}], "effective_polar_frequency_per_cm": 280, "ions'_part_of_the_permittivity_33": {"linear": 19.8, "between fields of ±1 MV/cm": 19.8}, "with_the_ions_clamped": {"e33_C_per_m2": 0.53, "C33_GPa": 422}, "ions'_part_of_e33_C_per_m2": {"linear": -2.58, "between strains of ±0.5%": -2.58}}}, "tetragonal (P4₂/nmc)": {"orientation": "It has its fourfold axis in the film's plane.", "mean_static_permittivity": {"r²SCAN+rVV10": 26.4, "r²SCAN": 26.4, "PBEsol": 27.2, "LDA": 28.8}, "static_permittivity_normal_to_the_film": {"r²SCAN+rVV10": 26.9, "r²SCAN": 27.5, "PBEsol": 27.9, "LDA": 27.0}, "static_permittivity's_principal_values": {"r²SCAN+rVV10": [17.1, 26.5, 35.5], "r²SCAN": [17.2, 27.0, 35.1], "PBEsol": [18.0, 27.6, 36.0], "LDA": [17.7, 26.5, 42.2]}, "mean_optical_permittivity": {"r²SCAN+rVV10": 4.56, "r²SCAN": 4.52, "PBEsol": 4.93, "LDA": 4.97}, "gap_eV": {"r²SCAN+rVV10": 4.88, "r²SCAN": 4.99, "PBEsol": 4.38, "LDA": 4.25, "HSE06": 6.04}, "lattice_constants_A": {"r²SCAN+rVV10": [5.356, 5.137, 5.076], "r²SCAN": [5.372, 5.15, 5.096], "PBEsol": [5.352, 5.137, 5.078], "LDA": [5.303, 5.095, 5.027]}, "share_of_Hf_and_Zr_with_eight_bonds_of_those_that_vacancies_allow": {"r²SCAN+rVV10": 0.11, "r²SCAN": 0.08, "PBEsol": 0.08, "LDA": 0.11}, "what_explains_them_in_r²SCAN+rVV10": {"angles_deg": [91.3, 86.1, 90.0], "volume_per_cation_site_A3": 34.83, "density_g_per_cm3": 9.949, "by_element": {"Gd": {"coordination": 7.5, "bond_A": 2.36, "bader_charge_e": 2.22, "mean_born_charge_e": 3.99, "shift_against_O_pm_per_MV_per_cm": 0.86}, "Hf": {"coordination": 6.2, "bond_A": 2.117, "bader_charge_e": 2.73, "mean_born_charge_e": 5.14, "shift_against_O_pm_per_MV_per_cm": 0.96}, "O": {"coordination": 3.2, "bond_A": 2.126, "bader_charge_e": -1.37, "mean_born_charge_e": -2.57}}, "mean_stress_in_the_plane_GPa": 3.3, "anions'_mean_tetragonal_shift_along_a_b_c_A": [0.35, 0.01, 0.01], "vacancies'_and_guest_anions'_sites": [{"what": "anion vacancy", "bonded_sites": ["Hf", "Hf", "Hf", "Hf"], "nearest_dopant_A": 4.2}], "effective_polar_frequency_per_cm": 258, "ions'_part_of_the_permittivity_33": {"linear": 22.2, "between fields of ±1 MV/cm": 22.3}}}, "monoclinic (P2₁/c)": {"orientation": "It has its long axis (when stress-free) in the film's plane and its twofold axis in the film's plane.", "mean_static_permittivity": {"r²SCAN+rVV10": 17.2, "r²SCAN": 17.6, "PBEsol": 18.0, "LDA": 17.2}, "static_permittivity_normal_to_the_film": {"r²SCAN+rVV10": 19.3, "r²SCAN": 19.7, "PBEsol": 20.4, "LDA": 19.5}, "static_permittivity's_principal_values": {"r²SCAN+rVV10": [14.7, 17.4, 19.4], "r²SCAN": [15.1, 17.8, 19.8], "PBEsol": [15.5, 18.2, 20.4], "LDA": [14.7, 17.3, 19.5]}, "mean_optical_permittivity": {"r²SCAN+rVV10": 4.5, "r²SCAN": 4.48, "PBEsol": 4.87, "LDA": 4.89}, "gap_eV": {"r²SCAN+rVV10": 4.29, "r²SCAN": 4.38, "PBEsol": 3.84, "LDA": 3.76, "HSE06": 5.42}, "lattice_constants_A": {"r²SCAN+rVV10": [5.356, 5.137, 5.15], "r²SCAN": [5.372, 5.15, 5.164], "PBEsol": [5.352, 5.137, 5.151], "LDA": [5.303, 5.095, 5.107]}, "what_explains_them_in_r²SCAN+rVV10": {"angles_deg": [90.2, 99.5, 90.0], "volume_per_cation_site_A3": 34.94, "density_g_per_cm3": 9.915, "by_element": {"Gd": {"coordination": 6.8, "bond_A": 2.29, "bader_charge_e": 2.2, "mean_born_charge_e": 3.94, "shift_against_O_pm_per_MV_per_cm": 0.54}, "Hf": {"coordination": 6.6, "bond_A": 2.122, "bader_charge_e": 2.72, "mean_born_charge_e": 5.11, "shift_against_O_pm_per_MV_per_cm": 0.58}, "O": {"coordination": 3.4, "bond_A": 2.129, "bader_charge_e": -1.36, "mean_born_charge_e": -2.56}}, "mean_stress_in_the_plane_GPa": -0.2, "vacancies'_and_guest_anions'_sites": [{"what": "anion vacancy", "bonded_sites": ["Hf", "Hf", "Hf"], "nearest_dopant_A": 3.6}], "effective_polar_frequency_per_cm": 340, "ions'_part_of_the_permittivity_33": {"linear": 14.7, "between fields of ±1 MV/cm": 14.7}}}}, "changes": {"from": "HfO2 with Gd on 6.25% of the cation sites and compensating vacancies on 1.56% of the O sites, as a (001) film at 0% biaxial strain", "the polar phase's static permittivity normal to the film": {"r²SCAN+rVV10": 2.1, "r²SCAN": 3.0, "PBEsol": 2.2, "LDA": 1.4, "methods_agree_on_the_sign": "yes"}, "the polar phase's e33, in C/m²": {"r²SCAN+rVV10": -0.62, "r²SCAN": -0.84, "PBEsol": -0.64, "LDA": -0.51, "methods_agree_on_the_sign": "yes"}, "the polar phase's d33 with its plane clamped, in pm/V": {"r²SCAN+rVV10": -2.18, "r²SCAN": -2.94, "PBEsol": -2.3, "LDA": -1.85, "methods_agree_on_the_sign": "yes"}, "the tetragonal phase's static permittivity normal to the film, with its fourfold axis in the film's plane": {"r²SCAN+rVV10": -3.4, "r²SCAN": -3.1, "PBEsol": -5.0, "LDA": -5.3, "methods_agree_on_the_sign": "yes", "note": "In at least one method the other case's tetragonal cell is far from its pure phase."}}, "r²SCAN+rVV10_structure_of_the_polar_phase": {"cell_A": [[10.712, 0.0, 0.0], [0.0, 10.274, 0.0], [-0.009, 0.048, 10.036]], "fractional_positions": {"Gd": "0.9900 0.9962 0.9984; 0.7637 0.4897 0.7460", "Hf": "0.9855 0.9918 0.5004; 0.0192 0.7535 0.7473; 0.0194 0.7557 0.2485; 0.9862 0.4912 0.9998; 0.9836 0.4929 0.4966; 0.0151 0.2580 0.7503; 0.0166 0.2611 0.2513; 0.7677 0.9901 0.7447; 0.7671 0.9969 0.2553; 0.7399 0.7694 0.0206; 0.7356 0.7598 0.4979; 0.7653 0.4924 0.2478; 0.7330 0.2558 0.0000; 0.7332 0.2551 0.4974; 0.4838 0.9917 0.9985; 0.4821 0.9946 0.4970; 0.4986 0.7636 0.7427; 0.5145 0.7571 0.2494; 0.4855 0.4906 0.0042; 0.4870 0.4881 0.5043; 0.5146 0.2531 0.7504; 0.5156 0.2575 0.2496; 0.2602 0.9928 0.7502; 0.2661 0.9928 0.2482; 0.2358 0.7544 0.9986; 0.2335 0.7569 0.4978; 0.2670 0.4878 0.7497; 0.2682 0.4922 0.2528; 0.2332 0.2611 0.0042; 0.2329 0.2562 0.4999", "O": "0.8505 0.8474 0.8721; 0.8894 0.8563 0.6261; 0.8629 0.8612 0.3795; 0.8795 0.8506 0.1348; 0.9383 0.5940 0.8246; 0.8268 0.5982 0.5581; 0.9349 0.5897 0.3139; 0.8126 0.5894 0.0598; 0.8709 0.3441 0.8801; 0.8888 0.3550 0.6215; 0.8601 0.3598 0.3755; 0.8881 0.3638 0.1290; 0.9280 0.0895 0.8012; 0.8131 0.0859 0.5635; 0.9337 0.0940 0.3219; 0.8105 0.0972 0.0816; 0.6081 0.8582 0.8805; 0.6330 0.8873 0.6286; 0.6092 0.8887 0.3784; 0.6354 0.8999 0.1302; 0.5840 0.6439 0.5981; 0.6843 0.6608 0.3212; 0.5739 0.6552 0.0746; 0.6077 0.3842 0.8785; 0.6297 0.3775 0.6197; 0.6130 0.3939 0.3730; 0.6376 0.3896 0.1259; 0.6777 0.1467 0.8276; 0.5670 0.1511 0.5741; 0.6785 0.1580 0.3241; 0.5621 0.1583 0.0726; 0.3594 0.8584 0.8722; 0.3823 0.8597 0.6200; 0.3604 0.8579 0.3720; 0.3915 0.8576 0.1221; 0.4467 0.5931 0.8285; 0.3271 0.5970 0.5786; 0.4353 0.5945 0.3297; 0.3229 0.5931 0.0771; 0.3625 0.3586 0.8769; 0.3868 0.3567 0.6274; 0.3644 0.3591 0.3788; 0.3861 0.3574 0.1284; 0.4314 0.0862 0.8199; 0.3164 0.0928 0.5733; 0.4318 0.0925 0.3222; 0.3176 0.0897 0.0700; 0.1189 0.8802 0.8676; 0.1377 0.8921 0.6208; 0.1112 0.8908 0.3743; 0.1457 0.8834 0.1287; 0.1892 0.6514 0.8224; 0.0731 0.6550 0.5716; 0.1834 0.6554 0.3242; 0.0677 0.6590 0.0703; 0.1155 0.3910 0.8768; 0.1393 0.3913 0.6270; 0.1140 0.3915 0.3768; 0.1399 0.4016 0.1275; 0.1776 0.1531 0.8293; 0.0679 0.1584 0.5708; 0.1842 0.1576 0.3232; 0.0726 0.1746 0.0794"}}, "notes_on_the_results": {"doubts": ["In every method the tetragonal cell has distorted with the cell's own period, and only 8 to 11% of the Hf and Zr that could have eight bonds keep them. That can halve its permittivity."]}, "run_times": ["one phase's search with PET-MAD, and its r²SCAN+rVV10 relaxations in our DFT code, 3 runs (95 atoms): 1,047 to 1,539 s each on 4 vCPUs (AMD EPYC).", "one phase's search with PET-MAD, and its r²SCAN+rVV10 relaxations in our DFT code, 3 runs (95 atoms): 1,189 to 1,769 s each on 8 vCPUs (AMD EPYC).", "one phase's r²SCAN+rVV10 relaxations in our DFT code as a clamped film, with starts and steps from PET-MAD, 3 runs (95 atoms): 263 to 799 s each on 8 vCPUs (Intel Xeon).", "r²SCAN+rVV10 relaxations and responses to fields and strains, for 3 phases, in our DFT code (95 atoms): 6,568 s on 16 vCPUs (Intel Xeon).", "the phases relaxed again in r²SCAN, in our DFT code, with steps from PET-MAD (95 atoms): 248 s on 8 vCPUs (Intel Xeon).", "r²SCAN relaxations and responses to fields and strains, for 3 phases, in our DFT code (95 atoms): 2,463 s on 16 vCPUs (AMD EPYC).", "the phases relaxed again in PBEsol, in our DFT code, with steps from PET-MAD (95 atoms): 176 s on 8 vCPUs (Intel Xeon).", "PBEsol relaxations and responses to fields and strains, for 3 phases, in our DFT code (95 atoms): 1,740 s on 16 vCPUs (Intel Xeon).", "the phases relaxed again in LDA, in our DFT code, with steps from PET-MAD (95 atoms): 519 s on 8 vCPUs (Intel Xeon).", "LDA relaxations and responses to fields and strains, for 3 phases, in our DFT code (95 atoms): 3,299 s on 16 vCPUs (Intel Xeon).", "HSE06 single points in our DFT code, with a search for lower electronic states (95 atoms): 1,131 s on 16 vCPUs (AMD EPYC)."]}